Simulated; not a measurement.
{"material": "ZnO with Cd on 25% of the cation sites, stress-free", "series": ["ZnO with 12 X on cation sites, in a cell of 48 formula units, stress-free: the element X changes", "ZnO with n Cd on cation sites, in a cell of 48 formula units, stress-free: the number n changes"], "method": "Plane-wave PAW DFT in our DFT code, with static nuclei, in a neutral periodic cell of 48 formula units, Zn36Cd12O48. Structures were searched with the learned potential PET-MAD, which also proposed the steps, and relaxed on r²SCAN+rVV10's forces at the k-point (¼, ¼, ¼). Values in r²SCAN, PBEsol and LDA are each relaxed again in that functional, on its own lattice, and HSE06's are single points on the r²SCAN+rVV10 structures. Energies, gaps and charges are taken on four k-points that include Γ, after a search for lower electronic states, which also tries spin in the main method, and in the others if the gap is narrow. A gap is between the last filled and the first empty level there, a defect's included. The smooth cutoff is centred at 570 eV, or 510 eV in HSE06. The cell's size and c/a are free, and it keeps its hexagonal shape. The cations are in one fixed quasi-random arrangement. Coordinations are Hoppe's effective ones, with their weighted bond lengths. The dopants' and vacancies' sites aren't searched again in the reversed state, so it can differ in energy. Uniform reversal is a climbing elastic band on which the columns of atoms along c are held in step. The atoms are otherwise free. A barrier is its top over the starting state. That top wasn't tested for a second unstable direction, so a lower way may lie beside it. The polarisation is half the charge that a reversal moves along c, by Berry phases. Those phases, and the images' and the reversed state's energies, are at (¼, ¼, ¼). The steepest slope is the field along c at which the band's own path would run downhill throughout. Nothing is relaxed in a field, so it only estimates the intrinsic coercive field. Real films switch by nuclei and moving walls, at lower fields. The free path holds no atoms, and its barrier depends on the cell's size. It was searched with PET-MAD, on which its way between the saddles rests. The other methods have only the saddle that is highest in the main one.", "known_errors": ["The checks against measurements give mean differences, for r²SCAN+rVV10 unless another method is named. Our marks were set beforehand. A value's is in brackets, and changes between compositions or stresses have to be within 50% of their size, with 80% going the right way.", "The polarisation, against the remanent one of AlScN, AlBN, AlYN, AlGdN, GaScN and ZnMgO films: 7% off on 15 values (mark 10%); the changes are 37% off; 6 of 6 go the right way. This met our marks.", "The steepest slope of a uniform reversal's energy against its polarisation, in stress-free cells, against alloy films' coercive fields: 4.0 times as large on 9 values (mark 50%). This missed our marks. In clamped AlScN it's 6 times. Films switch by nuclei and moving walls.", "That slope's relative changes, against those of coercive fields: the changes are 39% off; 12 of 14 go the right way. This met our marks.", "Barriers have no measured values. Other dopants weren't checked, nor the effects of vacancies.", "VASP's r²SCAN+rVV10 differs by 1% on 6 barriers (of 228 meV per formula unit on average).", "In undoped crystals, on 24 barriers (of 409 meV per formula unit on average), the differences from the RPA are 3% for r²SCAN+rVV10, 4% for r²SCAN, 8% for PBEsol, 4% for LDA and 2% for HSE06.", "The free path is searched twice, the second time harder, and the lower sound one is kept. ", "Our DFT code warns that the Berry phases' mesh is coarse, but 2×2×4 k-points changed 7 polarisations by 0.2% at most.", "Another quasi-random arrangement of the dopants changed 12 uniform barriers by 4% on average, and 19 meV per formula unit at most."], "starting_state": {"r²SCAN+rVV10": {"a_A": 3.319, "c_A": 5.303, "c_over_a": 1.597, "mean_u": 0.3824, "least_and_most_buckling_of_a_column_A": [0.43, 0.7], "volume_per_cation_site_A3": 25.3, "by_element": {"Zn": {"coordination": 4.0, "bond_A": 1.973, "bader_charge_e": 1.29}, "Cd": {"coordination": 4.0, "bond_A": 2.177, "bader_charge_e": 1.21}, "O": {"coordination": 3.8, "bond_A": 2.004, "bader_charge_e": -1.27}}}, "gap_eV": {"r²SCAN+rVV10": 0.76, "HSE06": 2.0}}, "uniform_reversal": {"by the layered hexagonal structure": {"motion": "Each buckled layer flattens, and buckles the other way.", "barrier_meV_per_formula_unit": {"r²SCAN+rVV10": 93.7, "r²SCAN": 105.1, "PBEsol": 107.3, "LDA": 108.9, "HSE06": 120.7}, "polarisation_uC_per_cm2": {"r²SCAN+rVV10": 79.0, "r²SCAN": 78.6, "PBEsol": 79.7, "LDA": 82.1}, "steepest_slope_as_a_field_there_and_back_MV_per_cm": {"r²SCAN+rVV10": [15.4, 15.0], "r²SCAN": [16.6, 16.3], "PBEsol": [17.1, 16.8], "LDA": [17.4, 17.3]}, "reversed_state's_energy_meV_per_formula_unit": {"r²SCAN+rVV10": 0.9, "r²SCAN": 0.8, "PBEsol": 0.7, "LDA": 0.7}, "r²SCAN+rVV10": {"anions'_mean_travel_against_the_cations_A": 1.246, "effective_charge_of_an_anion_over_that_travel_e": -2.0, "images": {"charge_switched_uC_per_cm2": [0.0, 6.1, 13.6, 22.9, 35.1, 52.3, 77.3, 103.5, 122.0, 134.9, 144.4, 151.9, 158.0], "energy_meV_per_formula_unit": [0.0, 6.0, 22.0, 44.5, 68.4, 87.9, 94.3, 88.7, 69.5, 45.1, 22.7, 6.8, 0.9], "largest_force_left_eV_per_A": 0.03}}, "top": {"r²SCAN+rVV10": {"a_A": 3.51, "c_A": 4.552, "c_over_a": 1.297, "mean_u": 0.4979, "least_and_most_buckling_of_a_column_A": [0.01, 0.01], "volume_per_cation_site_A3": 24.29, "by_element": {"Zn": {"coordination": 4.2, "bond_A": 2.028, "bader_charge_e": 1.3}, "Cd": {"coordination": 4.8, "bond_A": 2.223, "bader_charge_e": 1.23}, "O": {"coordination": 4.2, "bond_A": 2.066, "bader_charge_e": -1.29}}}, "gap_eV": {"r²SCAN+rVV10": 0.94, "HSE06": 2.09}}}}, "lowest_free_path_found": {"search": "PET-MAD relaxed 10 paths, towards 1 reversed state. The one that was kept, by its r²SCAN+rVV10 top, began as the route by the layered hexagonal structure, taken by single columns. It has 17 high summits in PET-MAD, of which r²SCAN+rVV10 refined 1.", "barrier_meV_per_formula_unit": {"r²SCAN+rVV10": 58.3, "r²SCAN": 53.8, "PBEsol": 51.8, "LDA": 58.6, "HSE06": 49.4}, "r²SCAN+rVV10": {"barrier_eV_per_cell": 2.8, "barrier_over_the_lowest_uniform_one": 0.62, "columns_at_the_top": {"under a fifth of the way": 13, "on their way": 1, "over four fifths of the way": 10}}, "top": {"r²SCAN+rVV10": {"a_A": 3.354, "c_A": 5.281, "c_over_a": 1.575, "mean_u": 0.484, "least_and_most_buckling_of_a_column_A": [-0.66, 0.68], "volume_per_cation_site_A3": 25.73, "by_element": {"Zn": {"coordination": 3.9, "bond_A": 1.97, "bader_charge_e": 1.29}, "Cd": {"coordination": 4.0, "bond_A": 2.18, "bader_charge_e": 1.22}, "O": {"coordination": 3.7, "bond_A": 2.001, "bader_charge_e": -1.27}}}, "gap_eV": {"r²SCAN+rVV10": 0.79, "HSE06": 2.04}}}, "changes": {"from": "ZnO, stress-free", "the barrier to uniform reversal by the layered hexagonal structure, in meV per formula unit": {"r²SCAN+rVV10": -13.9, "r²SCAN": -13.7, "PBEsol": -14.4, "LDA": -15.5, "HSE06": -10.5, "methods_agree_on_the_sign": "yes"}, "the barrier on the lowest free path found, in meV per formula unit": {"r²SCAN+rVV10": -8.6, "r²SCAN": -8.1, "PBEsol": -8.0, "LDA": -8.6, "HSE06": -6.3, "methods_agree_on_the_sign": "yes"}, "the polarisation that reverses by the layered hexagonal structure, in μC/cm²": {"r²SCAN+rVV10": -6.4, "r²SCAN": -6.3, "PBEsol": -5.9, "LDA": -6.2, "methods_agree_on_the_sign": "yes"}}, "r²SCAN+rVV10_structure_at_the_top_by_the_layered_hexagonal_structure": {"cell_A": [[10.531, 0.0, 0.0], [0.0, 12.16, 0.0], [0.0, 0.0, 9.105]], "fractional_positions": {"Zn": "0.9955 0.0075 0.9716; 0.1535 0.2549 0.9742; 0.9998 0.1643 0.2246; 0.1621 0.4122 0.2215; 0.9942 0.0032 0.4714; 0.1561 0.2508 0.4696; 0.9925 0.1667 0.7186; 0.1529 0.4150 0.7215; 0.9985 0.4981 0.9685; 0.9993 0.6684 0.2249; 0.1594 0.9221 0.2233; 0.9959 0.5022 0.4733; 0.1562 0.7537 0.4720; 0.9916 0.6642 0.7173; 0.1549 0.9187 0.7201; 0.3278 0.1735 0.2242; 0.5015 0.4100 0.2216; 0.5074 0.2463 0.4688; 0.3286 0.4929 0.9717; 0.5067 0.7435 0.9691; 0.5024 0.9223 0.2258; 0.5074 0.7520 0.4730; 0.5085 0.9134 0.7164; 0.8389 0.2526 0.9703; 0.6695 0.1628 0.2260; 0.6742 0.9995 0.4719; 0.8334 0.2486 0.4718; 0.6775 0.1618 0.7158; 0.8374 0.4148 0.7197; 0.6727 0.5034 0.9686; 0.8357 0.7498 0.9689; 0.8390 0.9194 0.2252; 0.6741 0.5010 0.4716; 0.8364 0.7526 0.4728; 0.6765 0.6696 0.7187; 0.8388 0.9158 0.7171", "Cd": "0.1591 0.7484 0.9716; 0.3340 0.0002 0.9719; 0.5041 0.2528 0.9710; 0.3330 0.0001 0.4713; 0.3248 0.1676 0.7203; 0.5078 0.4179 0.7192; 0.3306 0.6636 0.2226; 0.3304 0.4948 0.4716; 0.3312 0.6710 0.7210; 0.6746 0.9954 0.9709; 0.8399 0.4132 0.2211; 0.6720 0.6700 0.2210", "O": "0.9980 0.0042 0.2221; 0.1585 0.2494 0.2211; 0.9971 0.1654 0.4720; 0.1479 0.4110 0.4675; 0.9962 0.0050 0.7186; 0.1467 0.2553 0.7209; 0.9962 0.1685 0.9690; 0.1603 0.4171 0.9733; 0.0137 0.5094 0.2199; 0.1534 0.7597 0.2288; 0.9965 0.6640 0.4732; 0.1494 0.9154 0.4689; 0.9970 0.5018 0.7196; 0.1465 0.7569 0.7125; 0.9835 0.6561 0.9668; 0.1505 0.9245 0.9720; 0.3330 0.0030 0.2229; 0.5028 0.2440 0.2285; 0.3292 0.1849 0.4608; 0.5173 0.4115 0.4643; 0.3317 0.9827 0.7188; 0.5145 0.2373 0.7084; 0.3168 0.1796 0.9817; 0.5032 0.4324 0.9738; 0.3321 0.4806 0.2141; 0.4996 0.7646 0.2257; 0.3317 0.6809 0.4716; 0.5161 0.9141 0.4759; 0.3164 0.4892 0.7279; 0.5167 0.7517 0.7139; 0.3453 0.6584 0.9708; 0.5026 0.9015 0.9638; 0.6698 0.9981 0.2279; 0.8348 0.2358 0.2265; 0.6713 0.1633 0.4674; 0.8347 0.4150 0.4771; 0.6737 0.9988 0.7131; 0.8329 0.2513 0.7136; 0.6833 0.1716 0.9718; 0.8350 0.4147 0.9620; 0.6579 0.4934 0.2153; 0.8486 0.7598 0.2263; 0.6717 0.6647 0.4754; 0.8357 0.9165 0.4711; 0.6854 0.5085 0.7226; 0.8359 0.7543 0.7132; 0.6729 0.6680 0.9626; 0.8515 0.9075 0.9688"}}, "run_times": ["one route's r²SCAN+rVV10 relaxations and elastic bands in our DFT code, with starts and steps from PET-MAD (96 atoms): 713 s on 8 vCPUs (Intel Xeon).", "a search for paths with PET-MAD, and its r²SCAN+rVV10 saddles in our DFT code, 2 runs (96 atoms): 2,271 to 5,702 s each on 16 vCPUs (AMD EPYC, Intel Xeon).", "r²SCAN+rVV10 single points in our DFT code, with a search for lower electronic states and Bader charges (96 atoms): 1,167 s on 8 vCPUs (AMD EPYC).", "the phases, bands and saddle relaxed again in r²SCAN, in our DFT code, with steps from PET-MAD (96 atoms): 593 s on 8 vCPUs (Intel Xeon).", "r²SCAN single points in our DFT code, with a search for lower electronic states (96 atoms): 166 s on 8 vCPUs (AMD EPYC).", "the phases, bands and saddle relaxed again in PBEsol, in our DFT code, with steps from PET-MAD (96 atoms): 1,013 s on 8 vCPUs (Intel Xeon).", "PBEsol single points in our DFT code, with a search for lower electronic states (96 atoms): 998 s on 8 vCPUs (AMD EPYC).", "the phases, bands and saddle relaxed again in LDA, in our DFT code, with steps from PET-MAD (96 atoms): 383 s on 8 vCPUs (Intel Xeon).", "LDA single points in our DFT code, with a search for lower electronic states (96 atoms): 616 s on 8 vCPUs (AMD EPYC).", "HSE06 single points in our DFT code, with a search for lower electronic states (96 atoms): 6,962 s on 16 vCPUs (AMD EPYC).", "r²SCAN+rVV10 single points in our DFT code, with a search for lower electronic states and Berry phases (96 atoms): 341 s on 8 vCPUs (Intel Xeon).", "r²SCAN single points in our DFT code, with a search for lower electronic states and Berry phases (96 atoms): 199 s on 8 vCPUs (AMD EPYC).", "PBEsol single points in our DFT code, with a search for lower electronic states and Berry phases (96 atoms): 260 s on 8 vCPUs (AMD EPYC).", "LDA single points in our DFT code, with a search for lower electronic states and Berry phases (96 atoms): 145 s on 8 vCPUs (AMD EPYC)."]}